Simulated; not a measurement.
{"formula": "In6I3BrCl2", "space_group": "C2/m", "property": "Bader charges", "method": {"name": "r²SCAN+rVV10, with Bader's analysis of the density", "program": "our DFT code", "known_error": "In our tests on over 100 crystals, our DFT code's and VASP's mean charges of an element differed by 0.01 e in the median, and by about 0.3 e at most, in perchlorates, where our DFT code's match a calculation with all the electrons."}, "notes": ["Sites are numbered by element in the order of the structure's list, and are given only where an element's atoms differ by 0.05 e or more.", "A Bader charge is not an oxidation state: in a salt it's usually smaller, and in an alloy it also counts how the atoms share the space.", "Our own script averages the atoms' charges, and gives any maximum of the density on a bond between two like atoms of a non-metal or metalloid to those atoms.", "The values leave out spin–orbit coupling."], "caution": "The crystal's structure or ground state is in some doubt; see the notes after the results.", "values": {"mean_charges_e": {"In": 0.65, "I": -0.58, "Br": -0.7, "Cl": -0.74}, "charges_of_unlike_sites_e": {"In1": 0.58, "In2": 0.71, "In3": 0.67}, "mean_basin_volumes_Å3": {"In": 29.2, "I": 45.9, "Br": 35.3, "Cl": 30.3}}, "structure": {"cell": {"a": 19.323, "b": 4.477, "c": 9.856, "beta": 106.46}, "sites": [["In", "4i", 0.1597, 0, 0.6235], ["In", "4i", 0.2282, 0, 0.1782], ["In", "4i", 0.4713, 0, 0.226], ["I", "2a", 0, 0, 0], ["I", "4i", 0.347, 0, 0.6076], ["Br", "2c", 0, 0, 0.5], ["Cl", "4i", 0.3241, 0, -0.0003]], "relaxed_in": "r²SCAN+rVV10", "starting_structure": "a calculated one from the Alexandria database"}, "ground_state": {"method": "r²SCAN+rVV10", "program": "our DFT code", "energy_above_hull_meV_per_atom": 51, "magnetic_order": "none"}, "notes_on_the_results": {"notes": ["The remaining notes are on the crystal's structure and ground state.", "The crystal's relaxation moved far from the starting structure.", "At its size, the gap in r²SCAN+rVV10 is typically 20 to 40% too narrow, by our tests, and can be under half the real one."]}, "run_times": {"this_property": ["Our DFT code, r²SCAN+rVV10 single point with Bader charges (12 atoms, 96 k-points): 22 s on 16 vCPUs (Intel Xeon)."]}}